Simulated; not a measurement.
{"step": "CO2* → CO* + O*", "covered_by": "CO*, 8 in the cell, or 7.3 a nm²", "face": "Ir(211)", "about": "Part of a network of reactions for the thermal atomic layer deposition of Ir on itself. The slab was cut from the crystal at rev-vdW-DF2's lattice (a = 3.859 Å), and is 8.5 Å thick, with its lowest 50% of atoms held. It has (111) terraces three atoms wide, between (100) steps. In rev-vdW-DF2's tests of this slab with Cl, CO and an adatom, a finer k-mesh than the energies' moved an energy of adsorption by up to 0.008 eV (0.4%), a wider cell (where the site was the same) by 0.009 eV (0.5%), and more held layers by 0.02 eV (1.2%), where the percentages are of those energies' mean size.", "method": "Plane-wave PAW DFT in our DFT code. rev-vdW-DF2 made the structures and vibrations, from starts that learned potentials proposed, and r²SCAN+rVV10, optB88-vdW and RPBE are single points on those structures. optB88-vdW is close kin to rev-vdW-DF2, so their agreement shows little. RPBE has no dispersion, so it binds large fragments too weakly, to the slab and to each other. A star marks what is adsorbed. Energies are electronic, with no zero-point energy unless they say so. PET-MAD ran with D3 dispersion. The slab is Ir72, with its lowest 36 atoms held, in a cell of 1.09 nm² by 25 Å, with a dipole correction. Its k-mesh is 2×2 shifted for structures and 3×3 shifted for energies, which are extrapolated from a Gaussian smearing of 0.2 eV. Each energy had a search for lower electronic states. rev-vdW-DF2's also tested for a magnet, and the other methods have spin only where it found one. In a bond or a structure the slab's atoms are marked (s) and the layer's (l), and z is from the slab's highest atom under the layer alone. Atoms count as bonded within 1.22 times the sum of their covalent radii plus 0.1 Å, and hollows of different stacking aren't told apart. Wavenumbers are with the slab held still, so by the reduced mass the stretch of a bond to one of its atoms is too low, by up to about half where that atom is much the lighter. The layer is held still too, so the stretch of a heavy atom's bond to one of its light atoms can be several times too low. The layer's copies are spectators, and whatever the equation names is added to them. Every structure has that same count, which stay whole on the slab but are arranged anew, and its energy is taken against the layer alone, as its own search arranged it, which needn't be the lowest way. What is added can squeeze the spectators into the rest of a small cell, which can cost more than on a wide face at this coverage. Only a metal atom that is added, bare or in a complex, may bond to spectators, and not if one of its ligands is their like. Any other bond to one counts as another species, and so as another step. Whether such a layer would form, or last at a process's temperature, isn't tested here. Each reactant and product is at its lowest found, in a cell of its own with the whole layer.", "the_layer_alone_in_rev-vdW-DF2": {"copies_by_their_bonds": {"C to 1 Ir": 8}}, "search": "The learned potential PET-MAD began 18 scans and 40 guesses with the bonds half made, tried tops in 64 further arrangements of the spectators, and refined the lowest. DFT tried 3 of its lowest paths, and a lower one may exist. Moves between sites, of the spectators too, are taken to be faster than the step.", "known_errors": ["Against 15 barriers of small molecules on Ru, Rh, Ir and NiAl, derived from measurements (three are those of functionals that match molecular beams, one of them RPBE), the mean absolute error was 0.41 eV (46% of the mean size) in rev-vdW-DF2, 0.50 (55%) in r²SCAN+rVV10, 0.35 (39%) in optB88-vdW and 0.16 (18%) in RPBE. On average rev-vdW-DF2 put the 7 from the gas 0.56 eV (77%) too low, the 5 splittings on the surface 0.29 eV (31%) too low and the 3 recombinations 0.28 eV (22%) too high. In rev-vdW-DF2, 29 differences between them of over 0.2 eV (0.87 on average) were 58% off, and 86% had the right sign. So rev-vdW-DF2 missed our pass mark (0.2 eV and 25%, with differences under 50% off and 85% right in sign). RPBE met it. Trends between faces are barely tested. No measured case had a halogen, a precursor or a large ligand, or was on Mo or a silicide.", "That check is of clean faces. Among spectators only two values were checked, water's binding among O on Ru and CO's barrier to burning among O on Rh (with 0.44 of a layer, against the measured 0.5), and the mean absolute error was 0.18 eV (20% of the mean size) in rev-vdW-DF2, 0.33 (37%) in r²SCAN+rVV10, 0.18 (21%) in optB88-vdW and 0.27 (30%) in RPBE. These are too few for a pass.", "A lower arrangement may exist. A fragment that is no step's reactant has seldom had such a start.", "Of 161 random states and tops on covered faces, a search twice as long from another seed found one lower by over 0.1 eV for 29 (18%), by 1.12 eV at most, and only a higher one for 25. It found one for 1 of the 2 that had none.", "In 14 random cases with no spin in the narrower cells, VASP's r²SCAN+rVV10 gave the saddles' heights over their two ends within 0.008 eV of this program's on average (1.0% of their mean size), and 0.04 eV at worst."], "outcome": "The top is a saddle that was converged on DFT's forces, with a negative curvature along its mode. DFT relaxations from its two sides gave the structures before and after it. Those could stop at 0.05 eV/Å, so either may be a shelf and no true minimum.", "top_above_the_reactants_eV": {"covered": {"rev-vdW-DF2": 0.9, "r²SCAN+rVV10": 1.03, "optB88-vdW": 0.85, "RPBE": 0.82, "range": "0.21 eV, 23% of their mean size (0.18 eV without RPBE)"}, "clean": {"rev-vdW-DF2": 0.4, "r²SCAN+rVV10": 0.41, "optB88-vdW": 0.39, "RPBE": 0.54}}, "top_above_the_free_molecule_eV": {"covered": {"rev-vdW-DF2": 0.54, "r²SCAN+rVV10": 0.35, "optB88-vdW": 0.52, "RPBE": 1.62, "range": "1.27 eV, 168% of their mean size (0.19 eV without RPBE)", "signs": "agree"}, "clean": {"rev-vdW-DF2": -0.23, "r²SCAN+rVV10": -0.38, "optB88-vdW": -0.22, "RPBE": 0.48}}, "top_above_the_products_eV": {"covered": {"rev-vdW-DF2": 1.58, "r²SCAN+rVV10": 1.55, "optB88-vdW": 1.64, "RPBE": 1.64, "range": "0.09 eV, 6% of their mean size (0.09 eV without RPBE)"}, "clean": {"rev-vdW-DF2": 1.66, "r²SCAN+rVV10": 1.81, "optB88-vdW": 1.67, "RPBE": 1.84}}, "reaction_energy_eV": {"covered": {"rev-vdW-DF2": -0.68, "r²SCAN+rVV10": -0.52, "optB88-vdW": -0.79, "RPBE": -0.82, "range": "0.30 eV, 43% of their mean size (0.27 eV without RPBE)", "signs": "agree"}, "clean": {"rev-vdW-DF2": -1.27, "r²SCAN+rVV10": -1.4, "optB88-vdW": -1.28, "RPBE": -1.3}}, "rise_of_the_top_from_the_clean_face_eV": {"rev-vdW-DF2": 0.76, "r²SCAN+rVV10": 0.74, "optB88-vdW": 0.74, "RPBE": 1.14, "range": "0.40 eV, 47% of their mean size (0.02 eV without RPBE)", "signs": "agree"}, "rates": {"about": "By transition-state theory, at kT/h over the highest in free energy of the top and the two sides, with no tunnelling, diffusion or count of equivalent paths. Where two fragments meet, a constant is per site, and is to be multiplied by both coverages. The adsorbate's atoms vibrate harmonically on a rigid slab, with imaginary modes and those under 50 cm⁻¹ raised to that, which understates the entropy of what is loosely bound. They leave out the layer's own vibrations and the entropy of its arrangements.", "°C": [200, 300, 400], "forward": {"rev-vdW-DF2_zero_point_change_to_the_top_eV": -0.07, "rev-vdW-DF2_prefactor_over_the_top_at_300_°C_per_s": "2.4e+13", "log10_rate_constant_per_s": {"rev-vdW-DF2": [4.4, 6.0, 7.2], "r²SCAN+rVV10": [3.0, 4.9, 6.2], "optB88-vdW": [5.0, 6.5, 7.6], "RPBE": [5.2, 6.7, 7.8], "range": [2.2, 1.8, 1.6], "range_without_RPBE": [2.0, 1.6, 1.4]}}, "backward": {"rev-vdW-DF2_zero_point_change_to_the_top_eV": -0.01, "rev-vdW-DF2_prefactor_over_the_top_at_300_°C_per_s": "3.2e+12", "log10_rate_constant_per_s": {"rev-vdW-DF2": [-4.2, -1.3, 0.8], "r²SCAN+rVV10": [-3.9, -1.1, 1.0], "optB88-vdW": [-4.9, -1.8, 0.3], "RPBE": [-4.9, -1.9, 0.3], "range": [1.0, 0.8, 0.7], "range_without_RPBE": [1.0, 0.7, 0.7]}}, "from_the_gas": {"about": "Of an ideal gas that is trapped at every collision, and then either leaves or takes this step, on 15 sites a nm². It assumes a free way to where the path begins, which may be a ready hole in the layer, so the real chance may be orders of magnitude lower.", "collisions_per_site_and_s_at_10_Pa": [12000.0, 11000.0, 10000.0], "log10_chance_per_collision_if_the_way_in_is_free": {"rev-vdW-DF2": [-8.9, -7.9, -7.1], "r²SCAN+rVV10": [-7.0, -6.3, -5.7], "optB88-vdW": [-8.7, -7.7, -6.9], "RPBE": [-20.5, -17.4, -15.2], "range": [13.5, 11.1, 9.5], "range_without_RPBE": [1.9, 1.6, 1.4]}}}, "in_rev-vdW-DF2": {"apart": {"CO2*": "O to 1 Ir (×2); C to 1 Ir", "CO*": "C to 2 Ir", "O*": "O to 2 Ir"}, "along_the_path": {"before": {"eV_against_the_top_on_the_structures_mesh": -0.19, "parting_C2–O3_Å": 1.36, "bonded": "C to 1 Ir; O to 1 Ir"}, "top": {"eV_against_the_top_on_the_structures_mesh": 0.0, "parting_C2–O3_Å": 1.72, "bonded": "C to 1 Ir; O to 2 Ir"}, "after": {"eV_against_the_top_on_the_structures_mesh": -0.67, "parting_C2–O3_Å": 2.72, "bonded": "C to 1 Ir; O to 2 Ir"}}, "at_the_top": {"bonds_to_the_slab_Å": {"C2–Ir(s)": [2.0], "O3–Ir(s)": [2.02, 2.12]}, "own_bonds_Å": {"O1–C2": 1.17, "C2–O3": 1.72}, "bader_charge_e": -0.75, "bader_charges_e": {"O1": -1.09, "C2": 1.12, "O3": -0.78}, "work_function_eV": {"the_layer_alone": 6.35, "with_it": 6.5}, "wavenumbers_cm-1": "396i 89 191 256 342 406 483 606 1859", "to_the_nearest_spectators_Å": ["O3–C(l) 3.12", "O3–C(l) 3.25", "C2–C(l) 3.26"], "structure_Å": "O1 0.00 0.00 2.11; C2 -0.17 0.17 0.96; O3 -1.80 -0.16 0.47; Ir(s) 0.72 0.83 -0.70; Ir(s) -1.66 0.04 -1.54; Ir(s) -3.09 -1.74 -0.08; C(l) -4.64 -0.07 1.75; C(l) -1.16 -3.06 1.80; C(l) 2.64 -1.47 1.14"}}, "notes": ["In RPBE the reactant lies above the free molecule at this structure, so barriers and rates from that state mean little there."], "notes_on_the_results": {"doubts": ["The top is taken against the reactant's rearranged layer too."]}, "run_times": ["a search for a fragment's layers with the learned potential PET-MAD (116 atoms): 2,679 s on 16 vCPUs (AMD EPYC).", "anneals by molecular dynamics, and relaxations with a learned potential, and not DFT (88 atoms): 122 s on one shared H100.", "relaxations with a learned potential, and not DFT (88 atoms): 2 s on one shared H100.", "rev-vdW-DF2 relaxation of a slab in our DFT code, 5 runs (88 atoms): 133 to 380 s each on 16 vCPUs (AMD EPYC, Intel Xeon).", "rev-vdW-DF2 single point on a slab in our DFT code, with a search for lower electronic states, 5 runs (88 to 91 atoms): 33 to 1,108 s each on 16 vCPUs (AMD EPYC, Intel Xeon).", "a search for a fragment's poses with the learned potential PET-MAD (75 atoms): 327 s on 16 vCPUs (AMD EPYC).", "a search for a step's saddles with the learned potential PET-MAD, 2 runs (75 to 91 atoms): 751 to 1,703 s each on 16 vCPUs (AMD EPYC, Intel Xeon).", "a search for a fragment's poses among spectators with the learned potential PET-MAD (91 atoms): 346 s on 16 vCPUs (AMD EPYC).", "rev-vdW-DF2 search for a saddle and its ends in our DFT code, with the learned potential PET-MAD choosing the steps (91 atoms): 759 s on 16 vCPUs (AMD EPYC).", "r²SCAN+rVV10 single point on a slab in our DFT code, with a search for lower electronic states, 3 runs (88 to 91 atoms): 194 to 392 s each on 16 vCPUs (AMD EPYC, Intel Xeon).", "optB88-vdW single point on a slab in our DFT code, with a search for lower electronic states, 3 runs (88 to 91 atoms): 55 to 84 s each on 16 vCPUs (AMD EPYC).", "RPBE single point on a slab in our DFT code, with a search for lower electronic states, 3 runs (88 to 91 atoms): 53 to 78 s each on 16 vCPUs (AMD EPYC).", "rev-vdW-DF2 force constants of an adsorbate by finite differences in our DFT code (91 atoms): 470 s on 16 vCPUs (Intel Xeon)."]}